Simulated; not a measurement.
{"formula": "CdCr2O4", "space_group": "Fd-3m", "property": "the optical frequencies, with the atoms that move in each", "method": {"name": "lattice dynamics at Γ, starting from the crystal as relaxed in r²SCAN+rVV10", "program": "our DFT code", "run_in": "r²SCAN+rVV10", "as_run": ["Our DFT code calculated the vibrations at Γ from displacements in r²SCAN+rVV10, for the relaxed crystal, in its magnetic order and averaged over that order's domains."], "in_general": "The harmonic frequencies at the zone centre of the primitive cell are calculated in the ground state's own method and magnetic order, for a metal or an insulator. They leave out the longitudinal shift, anharmonicity and the rest of the zone, so they can't show that a crystal is stable. Against 15 or more crystals' measurements, r²SCAN's and HSE06's highest frequency was typically 2 or 3% off, more if soft. Our DFT code gives the force constants, or VASP the forces on displaced atoms, from which our own scripts take them. The scripts impose the crystal's symmetry and the acoustic sum rule, and find the modes."}, "notes": ["Our DFT code calculated the vibrations at Γ from displacements in r²SCAN+rVV10, for the relaxed crystal, in its magnetic order and averaged over that order's domains."], "structure": {"origin_choice": 2, "cell": {"a": 8.582}, "sites": [["Cd", "8a", 0.125, 0.125, 0.125], ["Cr", "16d", 0.5, 0.5, 0.5], ["O", "32e", 0.2684, 0.2684, 0.2684]], "relaxed_in": "r²SCAN+rVV10", "starting_structure": "a measured one from the Crystallography Open Database"}, "values": {"lowest_optical_vibration_at_Γ_in_cm⁻¹": 132, "highest_vibration_at_Γ_without_the_longitudinal_shift_in_cm⁻¹": 696}, "notes_on_the_results": {"notes": ["Optical vibrations at Γ in cm⁻¹, each with the element that has the largest share of its kinetic energy: 132 (×3, 96% Cd), 146 (×3, 50% Cd), 196 (×3, 74% Cr), 297 (×2, 98% Cr), 356 (×3, 83% Cr), 405 (×3, 100% O), 425 (×3, 74% O), 444 (×2, 100% O), 448 (97% Cr), 457 (×2, 98% O), 460 (×3, 66% O), 497 (×3, 98% O), 600 (×3, 98% O), 606 (×3, 84% O), 667 (97% O), 696 (100% O). In a polar crystal these are the transverse frequencies.", "Each element's frequency in cm⁻¹, if one of its atoms moved in every primitive cell, all in step, with the other atoms held, as a root mean square over sites and directions: Cd 164, Cr 332 and O 493. The root mean square of all the frequencies at Γ, with the three acoustic ones as zero, is 417 cm⁻¹."]}, "run_times": {"this_calculation": ["Our DFT code, r²SCAN+rVV10 finite-difference Γ-point phonons with their ground state (28 atoms, 64 k-points, spin-polarised): 16 min on 16 vCPUs (AMD EPYC)."]}}